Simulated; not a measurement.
{"formula": "Ba(NH3)2Br2", "space_group": "R-3m", "property": "orbital make-up of the electronic states", "method": {"name": "r²SCAN+rVV10, with Löwdin's projections of the states", "program": "our DFT code", "known_error": "In our tests on 61 crystals, our DFT code and VASP agreed within 0.05 eV on a centre and 1 point on a share nine times in ten, but another choice of orbitals often changes a share by 10 to 60% of itself, and typically moves a centre by 0.1 eV, or by 0.3 for an early metal's d and 0.7 for a metal's p."}, "notes": ["Our DFT code projects the states on free atoms' orbitals, made orthogonal by Löwdin's method, and our own script averages over energy, so counts and shares are approximate.", "A shell's centre is the mean energy of the middle 80% of its filled states, over all its element's atoms, and its marks are the means around their 10% and 90% points. Its count includes its share of the bonds, so a formally empty shell has one too.", "What a shell has below the lowest energy that is counted, as in the 2s bands of N, O and F, is left out, so its count can be short.", "Energies are from the valence-band top, and states are counted down to −12 eV, or −17 for Ba 5p. A shell may have gaps between its marks, so its centre is a mean and needn't be a level. Weight in a distant band can pull a mark far out, and the centre too.", "The shares of the highest filled and the lowest empty state are means over any states that are degenerate with them. Those within 0.3 eV can differ, since a flatter band nearby can outweigh that state.", "The empty d shell of Ba is projected on for the shares, and not for the counts.", "The d shell of Ba is wide enough to take in part of the neighbours' states, so its weight in the filled states can be too high.", "These states are calculated without spin–orbit coupling, which would split Ba 5p and Br 4p.", "The remaining notes are on the crystal's structure and ground state.", "The gap in r²SCAN+rVV10 is typically 20 to 30% too narrow, by our tests."], "caution": "Some of these results are doubtful; see the notes after them.", "values": {"filled_shells": {"Ba 5p": {"electrons_per_atom": 6.0, "centre_eV": -11.12, "lower_mark_eV": -11.4, "upper_mark_eV": -11.0}, "N 2p": {"electrons_per_atom": 4.4, "centre_eV": -4.33, "lower_mark_eV": -6.6, "upper_mark_eV": -1.1}, "H 1s": {"electrons_per_atom": 0.5, "centre_eV": -6.04, "lower_mark_eV": -6.7, "upper_mark_eV": -4.9}, "Br 4p": {"electrons_per_atom": 5.8, "centre_eV": -1.07, "lower_mark_eV": -1.9, "upper_mark_eV": -0.3}}, "shares_within_0.3_eV_of_the_valence_band_top_percent": {"Br 4p": 91, "N 2p": 6, "Ba 5d": 2, "the rest": 1}, "shares_within_0.3_eV_of_the_conduction_band_bottom_percent": {"H 1s": 17, "Br 4p": 2, "N 2p": 1, "the rest": 80}, "shares_of_the_highest_filled_state_percent": {"Br 4p": 84, "N 2p": 14, "the rest": 2}, "shares_of_the_lowest_empty_state_percent": {"H 1s": 16, "N 2p": 1, "the rest": 83}}, "structure": {"cell": {"a": 5.489, "c": 17.933}, "sites": [["Ba", "3a", 0, 0, 0], ["N", "6c", 0, 0, 0.1641], ["H", "18h", 0.0985, 0.9015, 0.1866], ["Br", "6c", 0, 0, 0.3928]], "relaxed_in": "r²SCAN+rVV10", "starting_structure": "a calculated one from the Alexandria database"}, "ground_state": {"method": "r²SCAN+rVV10", "program": "our DFT code", "energy_above_hull_meV_per_atom": 0, "magnetic_order": "none"}, "notes_on_the_results": {"notes": ["The highest energy at which Ba 5p holds most of the states is −10.87 eV, and the next band begins 4.05 eV above that.", "The rest of the states lies in shells that aren't named, such as most elements' outer s, or in no orbital, as between the atoms. At the conduction-band bottom it is so large that the named shells are a poor description. Most metals' empty p shells aren't projected on, so their neighbours' counts and shares take in part of that weight."]}, "run_times": {"this_property": ["Our DFT code, r²SCAN+rVV10 single point with density of states, 2 runs (11 atoms, 6×6×6 k-mesh, 12×12×12 k-mesh for the density of states): 6 to 8 s each on 16 vCPUs (AMD EPYC).", "Of these, the runs added for the analysis of the shells (methods run: r²SCAN+rVV10) used 2.1 vCPU-minutes.", "Of these, the runs added for the analysis of the band edges (methods run: r²SCAN+rVV10) used 96 vCPU-seconds.", "A calculation may also rest on runs that weren't added for it."]}}